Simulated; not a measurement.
{"formula": "Mg2C3", "space_group": "Pnnm", "property": "surface energy and band edges", "of": {"face": "(0 1 1)", "termination": "Mg, with C at 0.29 Å beneath it as cut"}, "method": {"name": "r²SCAN on a slab, with HSE06 for the band edges that are marked so", "program": "dft", "known_error": "In our tests on ten faces, ionisation energies were on average 0.4 eV off in HSE06 and 0.8 in r²SCAN, and up to 1.1 and 1.7 too low (MgO), and seven faces' affinities 0.3 and 0.4 eV off on average, and up to 0.9 and 1.2; the surface energy is untested."}, "notes": ["The cut breaks 20.5 Mg–C (2.23 to 2.69 Å) bonds per nm², for the two new faces together.", "The slab is bare and stoichiometric. A learned potential (PET-OMat) chose its cut and starting positions, from which r²SCAN relaxed it, with its middle held. A reconstruction may have been missed.", "The remaining notes are on the crystal's structure and ground state.", "The gap in r²SCAN is typically 20 to 30% too narrow, by our tests."], "structure": {"cell": {"a": 5.264, "b": 6.401, "c": 3.718}, "sites": [["Mg", "4g", 0.3917, 0.2089, 0], ["C", "2a", 0, 0, 0], ["C", "4g", 0.207, 0.8827, 0]], "relaxed_in": "r²SCAN", "starting_structure": "a calculated one from the Materials Project", "slab": {"atoms": 60, "thickness_A": 19.3, "surface_cell": {"a": 5.26, "b": 7.4, "gamma": 90.0}}}, "values": {"surface_energy_J_per_m2": 0.89, "ionisation_energy_eV": 3.55, "electron_affinity_eV": 1.58, "ionisation_energy_hse06_eV": 3.85, "electron_affinity_hse06_eV": 1.42, "gap_at_face_eV": 1.98, "tensile_surface_stress_averaged_over_directions_N_per_m": -1.2, "outer_atoms_move_out_from_slab_middle_A": {"Mg": -0.28}}, "ground_state": {"method": "r²SCAN", "program": "dft", "energy_above_hull_meV_per_atom": 59, "magnetic_order": "none"}, "run_times": {"this_property": ["The learned potential PET-OMat, first guess at the structure, which DFT may not use (10 atoms): 10 s on 4 vCPUs (AMD EPYC).", "The learned potential PET-OMat, screening and relaxations of candidate slabs, 3 runs (at most 128 atoms): from 51 s (1 face) to 7.8 min (13 faces) on 16 vCPUs (AMD EPYC), summing to 9.8 min.", "r²SCAN relaxation in a fixed cell, 6 runs (cell with vacuum): from 6 s (30 atoms, 10 k-points, 5 steps) to 18 s (60 atoms, 12 k-points, 4 steps) on 16 vCPUs (AMD EPYC), summing to 71 s.", "r²SCAN single point, 4 runs (cell with vacuum): from 8 s (40 atoms, 12 k-points) to 15 s (50 atoms, 16 k-points) on 16 vCPUs (AMD EPYC), summing to 48 s.", "r²SCAN single point, 8 runs: from 5 s (10 atoms, 96 k-points) to 19 s (30 atoms, 16 k-points, cell with vacuum) on 4 vCPUs (AMD EPYC), summing to 87 s.", "r²SCAN single point with band energies, 3 runs (cell with vacuum): from 23 s (50 atoms, 18 k-points, bands at 26 k-points) to 28 s (60 atoms, 12 k-points, bands at 22 k-points) on 16 vCPUs (AMD EPYC), summing to 75 s.", "r²SCAN single point with band energies, 2 runs (10 atoms, bands at 1 k-point): 4 s (90 k-points) and 4 s (64 k-points) on 4 vCPUs (AMD EPYC).", "HSE06 single point with band energies (10 atoms, 90 k-points, bands at 3 k-points): 26 s on 16 vCPUs (AMD EPYC).", "HSE06 single point, 3 runs (cell with vacuum): from 98 s (30 atoms, 6 k-points) to 2.6 min (40 atoms, 6 k-points) on 16 vCPUs, summing to 6.5 min.", "Together these used 5.4 vCPU-hours.", "These runs were for 3 cuts of its faces together."]}}